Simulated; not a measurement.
{"formula": "Ca2RhP", "space_group": "Amm2", "property": "optical response and colour of a metal", "method": {"name": "r²SCAN", "program": "dft", "known_error": "In our tests on 21 metals, its reflectance near 633 nm missed the measured one by 4 percentage points in the median, but by 19 to 28 in copper, TiN and AuAl₂, and in an earlier test by 38 in VN."}, "notes": ["The spectrum is that of independent particles, without local fields or spin–orbit coupling. The free electrons' damping isn't calculated, but taken as 0.1 eV. The transitions between bands are smeared by 0.1 eV, and their lifetimes, which would smooth peaks and dips, are left out.", "A reflectance is a flat surface's at normal incidence, and the colour is that of its mirror reflection in daylight. They and ε are means over polarisations. The film is free-standing and has that mean ε, and the sunlight is AM1.5G. The sphere is far smaller than the wavelength, and a value for a range is a mean over photon energy. The dip is the lowest clear local minimum from 390 to 750 nm, and its place is only rough.", "The lowest plasmon is taken as the first energy at which ε₁ rises through zero with an ε₂ under 2, or under 5 if that zero is sharp. The strongest peak of energy loss can lie far higher. Over 8 eV ε₁ often grazes zero, so the plasmon can be many eV wide, and another zero could have counted. Its energy hasn't been tested against measurement."], "values": {"unscreened_plasma_energy_of_free_electrons_eV": 2.14, "least_unscreened_plasma_energy_over_polarisations_eV": 1.49, "polarisation_of_plasmon_and_onset": "along a", "lowest_plasmon_eV": 12.84, "interband_onset_eV": null, "reflectance_percent": {"450 nm": 40, "550 nm": 45, "633 nm": 46, "650 nm": 46}, "permittivity_at_633_nm": {"ε1": 6.1, "ε2": 16}, "dip_in_reflectance": {"wavelength_nm": 460, "reflectance_percent": 39}, "interband_ε2": {"0.5 eV": 10, "0.75 eV": 5.9, "1 eV": 6.2, "1.25 eV": 10, "1.5 eV": 12, "2 eV": 15, "3 eV": 10, "5 eV": 4.7}, "colour_CIELAB": {"L*": 73, "a*": -2, "b*": 4, "C*": 4}, "sunlight_absorbed_by_an_opaque_piece_percent": 58, "daylight_through_a_10_nm_film_percent": 32, "width_of_hyperbolic_range_eV": 0.0, "absorption_of_a_small_sphere_in_water_um2_per_um3": {"400 to 700 nm": 18, "700 to 1350 nm": 3.5}, "mean_interband_ε2_from_800_to_2500_nm": 8.3}, "structure": {"cell": {"a": 4.39, "b": 4.425, "c": 9.4}, "sites": [["Ca", "2a", 0, 0, 0], ["Ca", "2b", 0.5, 0, 0.2957], ["Rh", "2a", 0, 0, 0.6881], ["P", "2b", 0.5, 0, 0.6079]], "relaxed_in": "r²SCAN", "starting_structure": "a calculated one from the Alexandria database"}, "ground_state": {"method": "r²SCAN", "program": "dft", "energy_above_hull_meV_per_atom": 69, "magnetic_order": "none"}, "notes_on_the_results": {"notes": ["The free electrons' plasma energy is 2.14 eV (3.0 along a, 1.5 along b and 1.5 along c). The plasmon is given for light polarised along a, where the crystal conducts best. That polarisation's ε₁ first rises through zero at 0.82 eV, but with an ε₂ of 12 that is too damped to count as a plasmon. The lowest zero that is sharp, or has little loss, is the plasmon at 12.84 eV.", "Up to 8 eV, the mean ε₂ of the transitions between bands has local peaks of 16 at 1.9 eV, 7.2 at 4.0 eV, 6.3 at 5.5 eV and 4.6 at 7.0 eV. For light polarised along a, the ε₂ of the transitions between bands is already over 1 at 0.3 eV, the lowest energy that is looked at, so no onset is given. A clear window, in which it stays under 1 just above the plasmon, is looked for only where the plasmon lies under 5 eV.", "At 633 nm, by axis, ε is 0.90 + 16i along a, 6.8 + 20i along b and 11 + 11i along c. Depending on the polarisation, it reflects 49% along a, 49% along b and 38% along c, a contrast of 11 points.", "Between 0.5 and 5 eV, a small sphere of it in water absorbs with its most prominent peak at 3.44 eV, where its cross-section for each volume is 45 μm² per μm³ and ε is 0.23 + 3.8i for the polarisation that absorbs most. By 5 eV that cross-section has risen further, to 64. The sphere's plasmon needs ε₁ near −3.5 and a small ε₂.", "From 3.90 eV to 7.15 eV, ε₁ is negative for one polarisation and positive for another, and that is the widest of several such stretches. But to count as hyperbolic it has to be larger in size than ε₂ in both, and no such range is 0.05 eV wide. Within that stretch it comes nearest at 4.84 eV, where ε is −2.3 + 5.0i along a, 2.8 + 5.1i along b and 1.1 + 5.4i along c."]}, "run_times": {"this_property": ["r²SCAN single point with independent-particle optics (4 atoms, 600 k-points, 300-point k-mesh for the optics, 64 bands, k·p interpolation between the k-points): 48 s on 4 vCPUs (AMD EPYC)."]}}